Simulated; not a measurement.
{"defect": "Cl in place of O", "place": "2.2 Å from the electrode's outer plane at interface 1", "stack": "monoclinic HfO₂(001) between TaN(001) electrodes", "series": ["Cl in place of O, in a stack of monoclinic HfO₂(001) between TaN(001) electrodes, by its depth", "Impurities in place of O at interface 1, in a stack of monoclinic HfO₂(001) between TaN(001) electrodes, by the element", "Cl in place of O at the interface, for monoclinic HfO₂ between electrodes, by the electrode"], "model": "The clean cell has 310 atoms and an area of 132 Å², with sides of 11.5 and 11.6 Å. It repeats the electrode and the oxide with no vacuum, so it's a shorted capacitor with two interfaces, whose outer planes of metal are 19.0 Å apart. The electrode is 5 atomic planes of stoichiometric rock-salt TaN(001). It's strained by +3.4% and +2.0% in the plane, to fit the oxide, which has r²SCAN's lattice. The oxide has its exact formula, with no further oxygen for the electrode. From interface 1 to 2, its planes of 10 cations have 12, 18, 20, 20, 20, 19 and 11 O atoms before, between and after them. The electrode has drawn O outwards, so that the oxide's outer layers are rebuilt and have O vacancies of their own. The learned potential PET-MAD annealed its faces from 2200 K, with springs that kept the electrode whole and the layers from mixing. r²SCAN took the lowest of 2 such stacks, tried 28 local disturbances on it (none of the last round lowered it by over 0.06 eV), and relaxed its atoms and period. It is one model, and a real interface has many structures. ", "method": "Plane-wave PAW DFT, with waves that fade out about a cutoff of 510 eV and end at 561, a shifted 2×2×1 k-mesh and 0.2 eV of Gaussian smearing, extrapolated to none. The meta-GGA r²SCAN relaxed all the atoms. The screened hybrid HSE06, the meta-GGA LAK and the GGA PBEsol are single points on its structures. Each functional's last run had a search for lower electronic states, and a free spin unless a note says otherwise. A hybrid gives the oxide the widest gap of these, and is the least suited to the metal. The learned potential PET-MAD relaxed 14 starts at this site. r²SCAN relaxed 3 of the resulting forms. Before r²SCAN's lowest form was chosen, another learned potential relaxed 64 distortions of the best so far, and r²SCAN relaxed 3 of the new forms that it gave. The lattice is the clean stack's. Every formation energy includes r²SCAN's step to a 4×4×1 mesh, which is −0.00 eV. The oxide's band edges are its bulk's in the same functional, lined up by the potential at its inner atoms. The cell is neutral, so any charge on the defect comes from the electrodes, whose Fermi level sets it. Every value is for this cell's 7.5 × 10¹³ defects per cm², with no correction to a lone defect. Inside the oxide that density favours smaller charges, lowers a positive defect's levels and raises a negative one's. No value has vibrations or temperature.", "known_errors": "Against 10 measured barriers for electrons, in stacks with stoichiometric interfaces, HSE06 was 1.34 eV off on average (42% of their size), mostly too low. That failed our check, as it did no better between like cases than predicting no change. Against 8 measured barriers for electrons, in stacks with oxidised interfaces, HSE06 was 0.80 eV off on average (25% of their size), mostly too low. That failed our check, as it did no better between like cases than predicting no change. A defect's shift of the barrier had the measured sign in 9 of 9 cases in HSE06, as a median over sites, though 7 of those medians were under 0.1 eV. No formation energy or size of a shift was checked. Where this model's barriers differ from a real gate's, a defect inside the oxide can take another charge there, and its energy differs by about its charge times that. In r²SCAN, doubling the cell's area (at one k-point) lowered the formation energies of charged defects inside the oxide by 0.07 to 0.21 eV in HfO₂ (four cases, averaging 3.5% of their mean size) and by 0.4 to 0.5 eV in SiO₂ (three, 23%). It moved two in amorphous Al₂O₃ by −0.1 and +0.7 eV, the second of which had rebuilt the small cell's glass, and two at an interface by up to 0.06 eV. A harder search, from other random starts, agreed within 0.02 eV in 22 of 23 sampled cases, and lowered one O vacancy in a glass by 1.4 eV (23%). Both used only PET-MAD. Further starts from another learned potential lowered 5 of 50 cases by over 0.1 eV, by a median of 0.4 eV (19%) and up to 4.8, and the method says whether this case had those. No search annealed, so a lower form can still be missed, above all in a glass.", "notes": ["The clean oxide has filled states of its own in its gap, 0.5 eV under the Fermi level in r²SCAN."], "conventions": "A formation energy exchanges atoms with Cl₂ molecules and O₂ molecules. Edges and peaks count from the Fermi level, and the near atoms' places from the defect, with z rising through the oxide from interface 1 to 2. The barrier runs from the Fermi level to the oxide's conduction edge. The bands' shift fades towards a far electrode because the two are shorted. The barrier's shift follows that of the bands back to the nearer interface, and a positive one raises the electrode's effective work function. A peak is one in the density of Kohn–Sham states on the oxide's atoms near the defect, between −5 and +2.8 eV, and isn't a charge transition level. An orbital of both spins that lay wholly on those atoms would count as two states.", "the_site_in_the_clean_stack_in_r²SCAN": [{"atom": "O132", "bonds_angstrom": ["Hf 2.00", "Hf 2.06", "Ta 2.14"], "bader_charge": -1.36}], "formation_energy_eV": {"HSE06": 4.58, "LAK": 5.09, "r²SCAN": 4.65, "PBEsol": 4.26}, "shift_of_that_barrier_eV": {"HSE06": -0.31, "LAK": -0.28, "r²SCAN": -0.27, "PBEsol": -0.22}, "agreement_of_the_functionals": {"formation_energy": "the same sign in all, with a spread of 0.83 eV, or 18% of its mean size", "shift_of_the_barrier": "the same sign in all, with a spread of 0.09 eV, or 33% of its mean size"}, "relaxed_structure": {"r²SCAN": {"bonds_angstrom": {"Cl311": {"Ta129": 2.48, "Hf147": 2.52, "Hf142": 2.56}}, "new_bonds_between_host_atoms_angstrom": {"Hf142–O166": 2.06}, "largest_move_of_a_host_atom_angstrom": {"within 5 Å": 0.85, "beyond": 0.17}, "near_atoms_angstrom": {"Cl311": [0.0, 0.0, 0.0], "Ta129": [-0.41, 0.5, -2.39], "Hf147": [0.42, 2.12, 1.31], "Hf142": [1.6, -1.42, 1.4], "O162": [0.91, 0.29, 2.53], "N127": [-0.19, -1.69, -2.26], "O153": [-1.54, 1.87, 1.48], "O138": [-2.37, -1.57, -0.25], "N121": [1.61, 1.1, -2.19], "O157": [-0.1, -2.25, 2.11], "O136": [2.02, -2.39, -0.17], "Hf144": [-3.21, 0.35, 0.04], "N122": [-1.28, 2.43, -2.08], "Ta128": [2.09, -1.7, -2.28], "Hf148": [-1.76, -2.88, 1.07], "O137": [0.95, 3.46, -0.08], "O151": [3.24, -0.4, 1.52]}}}, "other_minima_without_the_electronic_search": {"r²SCAN": [{"eV_higher": 0.39, "bonded_to": "two Hf and one Ta"}, {"eV_higher": 0.51, "bonded_to": "two Hf and one Ta"}, {"eV_higher": 0.58, "bonded_to": "three Hf and one Ta"}]}, "electrons": {"HSE06": {"oxide_edges_nearest_the_defect_in_the_clean_stack_eV": {"valence": -4.72}, "those_edges_as_the_layer_of_defects_shifts_them_eV": {"valence": -4.96, "conduction": 0.72}, "peaks_that_it_adds_in_that_gap": "none found", "bader_electrons_gained_by_the_electrode": 0.27, "bader_charges": {"Cl311": -0.76, "Ta129": 1.99, "Hf147": 2.67, "Hf142": 2.64}, "their_changes_from_the_clean_stack": {"Ta129": -0.19, "Hf147": -0.06, "Hf142": 0.0}, "spin_on_the_near_atoms_muB": 0.0, "shift_of_the_oxide's_bands_eV_by_distance_from_that_interface": {"5 Å": -0.23, "7 Å": -0.22, "10 Å": -0.17, "12 Å": -0.13, "15 Å": -0.08}}, "LAK": {"oxide_edges_nearest_the_defect_in_the_clean_stack_eV": {"valence": -4.11, "conduction": 0.7}, "those_edges_as_the_layer_of_defects_shifts_them_eV": {"valence": -4.33, "conduction": 0.48}, "peaks_that_it_adds_in_that_gap": "none found", "bader_electrons_gained_by_the_electrode": 0.24, "bader_charges": {"Cl311": -0.79, "Ta129": 2.05, "Hf147": 2.67, "Hf142": 2.65}, "their_changes_from_the_clean_stack": {"Ta129": -0.18, "Hf147": -0.05, "Hf142": 0.02}, "spin_on_the_near_atoms_muB": 0.0, "shift_of_the_oxide's_bands_eV_by_distance_from_that_interface": {"5 Å": -0.22, "7 Å": -0.2, "10 Å": -0.15, "12 Å": -0.11, "15 Å": -0.07}}, "r²SCAN": {"oxide_edges_nearest_the_defect_in_the_clean_stack_eV": {"valence": -3.93}, "those_edges_as_the_layer_of_defects_shifts_them_eV": {"valence": -4.14, "conduction": 0.44}, "peaks_that_it_adds_in_that_gap": "none found", "bader_electrons_gained_by_the_electrode": 0.25, "bader_charges": {"Cl311": -0.77, "Ta129": 1.96, "Hf147": 2.62, "Hf142": 2.59}, "their_changes_from_the_clean_stack": {"Ta129": -0.18, "Hf147": -0.06, "Hf142": 0.01}, "spin_on_the_near_atoms_muB": 0.0, "shift_of_the_oxide's_bands_eV_by_distance_from_that_interface": {"5 Å": -0.21, "7 Å": -0.19, "10 Å": -0.15, "12 Å": -0.11, "15 Å": -0.06}}, "PBEsol": {"oxide_edges_nearest_the_defect_in_the_clean_stack_eV": {"valence": -3.5}, "those_edges_as_the_layer_of_defects_shifts_them_eV": {"valence": -3.68, "conduction": 0.3}, "peaks_that_it_adds_in_that_gap": "none found", "bader_electrons_gained_by_the_electrode": 0.24, "bader_charges": {"Cl311": -0.73, "Ta129": 1.85, "Hf147": 2.5, "Hf142": 2.48}, "their_changes_from_the_clean_stack": {"Ta129": -0.17, "Hf147": -0.06, "Hf142": 0.01}, "spin_on_the_near_atoms_muB": 0.0, "shift_of_the_oxide's_bands_eV_by_distance_from_that_interface": {"5 Å": -0.17, "7 Å": -0.16, "10 Å": -0.12, "12 Å": -0.09, "15 Å": -0.05}}}, "run_times": ["search of the defect's forms with the learned potential PET-MAD (310 atoms): 275 s on 16 vCPUs (Intel Xeon).", "relaxation with r²SCAN (310 atoms): 14 s on one H200.", "single point with r²SCAN, 3 runs (310 atoms): 575 to 6,177 s each on 32 vCPUs (AMD EPYC, Intel Xeon).", "relaxation with r²SCAN, 6 runs (310 atoms): 376 to 1,373 s each on 32 vCPUs (AMD EPYC, AMD EPYC 9755, Intel Xeon).", "relaxations with a learned potential, and not DFT (310 atoms): 12 s on one shared H100.", "single point with r²SCAN (310 atoms): 26 s on one H100.", "single point with HSE06 (310 atoms): 318 s on one H200.", "single point with HSE06 (310 atoms): 448 s on one H100.", "single point with LAK (310 atoms): 2,741 s on 32 vCPUs (AMD EPYC).", "single point with LAK (310 atoms): 113 s on one H100.", "single point with PBEsol (310 atoms): 1,035 s on 32 vCPUs (AMD EPYC).", "single point with PBEsol (310 atoms): 70 s on one H100."]}